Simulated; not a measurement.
{"formula": "K2Mg2AsP", "space_group": "P4mm", "property": "point defect", "of": {"defect": "Pr on K's site", "site": ["K", "1b", 0.5, 0.5, 0.2791]}, "method": {"name": "HSE06 supercell at one k-point, with the atoms held where r²SCAN+rVV10 left them after a search in PBEsol, and corrected for its size, with the 4f electrons of Pr held in the core, as many as Pr³⁺ has", "program": "VASP 6.6.1, with our DFT code for the band gap and the permittivities, and pydefect 0.10.1 for the correction", "known_error": "This sort of defect wasn't checked systematically, but donors' levels deeper than 0.1 eV were 0.3 eV from measured ones on average, and anion vacancies' 0.5 eV; any level at which the 4f shell of Pr gains or loses an electron is missing, and so is any charge that needs one."}, "notes": ["Charges from +2 to −4 were calculated, in a supercell of 48 atoms whose images lie 11.8 Å apart. There, at one mean-value k-point, away from Γ, VASP relaxed 30 defect structures with PBEsol, and then, with r²SCAN+rVV10, the best at each charge that the defect held. A relaxation stops, often at its first step in the second functional, once it is predicted to gain under 4 meV more in the first or 8 meV in the second, and that gain is counted. One that runs out of steps may have up to 50 meV left. The size correction (after Kumagai and Oba) uses a static permittivity of 8.2 to 11.2 by axis. Of two sites it is on the one that is lowest at a charge of +2, by 0.13 eV in PBEsol. Its other charges were started only there, and on another site its levels may differ.", "The 4f electrons of Pr are held in the core, so any band edge, level or trapping that they would bring is left out.", "Each charge's spin was chosen at a k-point that splits degenerate levels, and in PBEsol unless another came close there, so a higher one may be the true one. Only the nearest neighbours are listed, so longer bonds may be left out.", "The remaining notes are on the crystal's structure and ground state.", "The gap in r²SCAN+rVV10 is typically 20 to 30% too narrow, by our tests."], "values": {"host_band_gap_eV": 2.27, "stable_charges": [2, 1, 0], "transition_levels": [{"charges": "+2/+1", "above_valence_band_eV": 1.44, "below_conduction_band_eV": 0.83}, {"charges": "+1/0", "above_valence_band_eV": 2.03, "below_conduction_band_eV": 0.24}]}, "structure": {"cell": {"a": 4.481, "c": 7.607}, "sites": [["K", "1a", 0, 0, 0], ["K", "1b", 0.5, 0.5, 0.2791], ["Mg", "2c", 0.5, 0, 0.645], ["As", "1a", 0, 0, 0.4495], ["P", "1b", 0.5, 0.5, 0.8278]], "relaxed_in": "r²SCAN+rVV10", "starting_structure": "a calculated one from the Open Quantum Materials Database"}, "ground_state": {"method": "r²SCAN+rVV10", "program": "our DFT code", "energy_above_hull_meV_per_atom": 2, "magnetic_order": "none"}, "notes_on_the_results": {"notes": ["VASP then ran HSE06 on four of the defect's structures and on the perfect cell, with the atoms held. Those are the states that were stable in r²SCAN or might become so, and the hybrid hasn't tested any other charge. The valence-band top is the perfect cell's highest level, moved by r²SCAN's step from its k-point to the true top, and the gap of 2.3 eV is HSE06's by our DFT code.", "As the Fermi level rises through the gap, the defect's charge goes from +2 to +1, then 0. (+2/+1) lies 1.44 eV above the valence-band top and 0.83 eV below the conduction-band bottom. (+1/0) lies 2.03 eV above the valence-band top and 0.24 eV below the conduction-band bottom. No negative state was found to be stable in the gap (though the crossing (0/−1) lies only 0.39 eV inside the conduction band).", "Counting from the valence-band top, the study from r²SCAN+rVV10's energies, in the same gap, has (+2/+1) at 1.44 eV; (+1/0) at 2.04 eV.", "At a charge of +2, it has 4 As at 3.14 Å, 4 Mg at 3.38 Å and 2 P at 3.58 to 3.73 Å, where K had 4 As at 3.42 Å, 2 P at 3.43 to 4.17 Å, 4 Mg at 3.57 Å and 4 K at 3.81 Å (of which 4 K are now 4.08 Å away), and lies 0.4 Å off the site. At a charge of +1, with one unpaired electron and 73% of the atoms' spin on one Pr, it has 4 As at 3.17 to 3.25 Å, 4 Mg at 3.34 Å and 2 P at 3.68 to 3.74 Å, where K had 4 As at 3.42 Å, 2 P at 3.43 to 4.17 Å, 4 Mg at 3.57 Å and 4 K at 3.81 Å (of which 4 K are now 4.06 Å away), and lies 0.4 Å off the site. At a charge of 0, with two unpaired electrons and 69% of the atoms' spin on one Pr, it has 4 As at 3.25 Å, 4 Mg at 3.28 Å, 2 P at 3.63 to 3.91 Å and 2 K at 4.01 Å, where K had 4 As at 3.42 Å, 2 P at 3.43 to 4.17 Å, 4 Mg at 3.57 Å and 4 K at 3.81 Å (of which 2 K are now 4.02 Å away), and lies 0.5 Å off the site."]}, "run_times": {"this_property": ["Our DFT code, r²SCAN single point, 2 runs (6 atoms): 7 s (75 k-points) and 12 s (294 k-points) on 4 vCPUs (Intel Xeon).", "Our DFT code, r²SCAN single point with band energies, 3 runs (6 atoms): from 5 s (128 k-points, bands at 4 k-points) to 18 s (75 k-points, bands at 64 k-points) on 4 vCPUs, summing to 29 s.", "Our DFT code, HSE06 single point with band energies (6 atoms, 75 k-points, bands at 2 k-points): 14 s on 16 vCPUs (AMD EPYC).", "Our DFT code, r²SCAN DFPT Γ-point phonons, permittivity and Born charges with their ground state (6 atoms, 100 k-points, further k-points of its own for the field's response): 39 s on 4 vCPUs (AMD EPYC).", "pydefect, finite-size charge corrections, 31 runs: 2 to 3 s each on 4 vCPUs, summing to 72 s.", "Its runs, timed or not, include those on the perfect crystal, and the semilocal search for the defect's structures."]}}